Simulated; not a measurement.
{"formula": "Mn2Co3Zn3", "space_group": "Pmmm", "property": "electric field gradients and quadrupole couplings", "method": {"name": "r²SCAN", "program": "dft", "known_error": "In our tests on 74 crystals, none a known magnet or with a U, 83 quadrupole couplings lay typically 10% from the measured ones, but small ones can be far off, and in four salts with nearly degenerate d orbitals Fe's Mössbauer splittings were mostly 1.6 to 3 times too large."}, "notes": ["The gradients are for atoms at rest. Vzz is the tensor's principal value of largest size. A coupling is the size of eQVzz/h, for the isotope's tabulated quadrupole moment Q (Stone, IAEA, INDC(NDS)-0833, 2021). A site's number counts its element's sites in the structure's order.", "The gradients are those of the magnetic state, whose order, uneven filling of the orbitals or slight distortion can give a site a gradient or an asymmetry that the structure's symmetry forbids. Where it makes a site's atoms differ, the largest is given. An NQR line leaves out the hyperfine field of that order, which would split it.", "The remaining notes are on the crystal's structure and ground state.", "r²SCAN puts the magnetic metals Cr, Fe and Co too low in energy beside many of their compounds, so one that has been made can seem unstable, most of all where that element is among its competing phases.", "r²SCAN can give a metal moments that are too large, or that the real one lacks, and can choose the wrong order."], "caution": "Some of these results are doubtful; see the notes after them.", "values": {"sites": {"Mn": {"Vzz_1e21_V_per_m2": 2.24, "asymmetry": 0.77, "isotope": "55Mn", "quadrupole_coupling_size_MHz": 17.9, "highest_NQR_line_MHz": 4.91}, "Co1": {"Vzz_1e21_V_per_m2": -1.01, "asymmetry": 0.07, "Vzz_axis": "along a", "isotope": "59Co", "quadrupole_coupling_size_MHz": 10.3, "highest_NQR_line_MHz": 2.2}, "Co2": {"Vzz_1e21_V_per_m2": 3.01, "asymmetry": 0.53, "Vzz_axis": "along a", "isotope": "59Co", "quadrupole_coupling_size_MHz": 30.6, "highest_NQR_line_MHz": 6.37}, "Co3": {"Vzz_1e21_V_per_m2": -6.31, "asymmetry": 0.89, "Vzz_axis": "along c", "isotope": "59Co", "quadrupole_coupling_size_MHz": 64.1, "highest_NQR_line_MHz": 12.6}, "Zn1": {"Vzz_1e21_V_per_m2": -4.61, "asymmetry": 0.19, "isotope": "67Zn", "quadrupole_coupling_size_MHz": 13.6, "highest_NQR_line_MHz": 4.05}, "Zn2": {"Vzz_1e21_V_per_m2": -2.13, "asymmetry": 0.2, "isotope": "67Zn", "quadrupole_coupling_size_MHz": 6.28, "highest_NQR_line_MHz": 1.87}}}, "structure": {"cell": {"a": 3.464, "b": 3.779, "c": 7.59}, "sites": [["Mn", "2q", 0, 0, 0.2455], ["Co", "1b", 0.5, 0, 0], ["Co", "1d", 0.5, 0, 0.5], ["Co", "1e", 0, 0.5, 0], ["Zn", "1g", 0, 0.5, 0.5], ["Zn", "2t", 0.5, 0.5, 0.2446]], "relaxed_in": "r²SCAN", "starting_structure": "a calculated one from the Alexandria database"}, "ground_state": {"method": "r²SCAN", "program": "dft", "energy_above_hull_meV_per_atom": 35, "magnetic_order": "ferromagnetic"}, "notes_on_the_results": {"notes": ["By Löwdin's projections, Co1's d orbitals hold 7.84 electrons, and dxy + dx²−y² − (dxz + dyz)/2 − dz² is +0.05, with z along the axis of Vzz; Co2's d orbitals hold 7.98 electrons, and dxy + dx²−y² − (dxz + dyz)/2 − dz² is +0.13, with z along the axis of Vzz; Co3's d orbitals hold 7.86 electrons, and dxy + dx²−y² − (dxz + dyz)/2 − dz² is −0.27, with z along the axis of Vzz. These counts move charge from anions to cations, so they compare only between sites with like neighbours, and to about 0.03 electron. A positive imbalance makes Vzz more positive, but uneven p orbitals, which aren't counted, often outweigh it.", "At Mn, Zn1 and Zn2, a coarser mesh of k-points may change the gradient by up to a quarter, or by 0.04 × 10²¹ V/m² where it is small.", "Where the asymmetry is near 1, Vzz's sign and axis say little."]}, "run_times": {"this_property": ["r²SCAN single point with electric field gradients, 2 runs (8 atoms, spin-polarised): 72 s (1,890 k-points) and 94 s (4,032 k-points) on 16 vCPUs (AMD EPYC).", "r²SCAN single point (8 atoms, 880 k-points, spin-polarised): 41 s on 16 vCPUs (AMD EPYC).", "Together these used 55 vCPU-minutes."]}}